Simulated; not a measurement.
{"property": "formation energy and charge levels of a defect in a 2D semiconductor or insulator", "host": "monolayer SnS₂ (1T)", "formula": "SnS2", "defect": "the atoms of NH₃ on a site of S", "symbol": "NH₃_S", "series": ["Groups on a site of S, in monolayer SnS₂, with what is put in changing", "Monolayers with NH₃ on the site of an anion, with the host changing"], "method": "Plane-wave PAW DFT in our DFT code, on a free-standing monolayer that repeats only in its plane, with no symmetry and no vibrations. r²SCAN+rVV10 made 76 rough relaxations in a cell of 36 sites at one k-point, from different sites, remade bonds, random moves and net spins, and from the lowest neutral shapes among 120 relaxations in a learned potential. The search had no starts from the learned potential PET-MAD. In 3,051 other cases its starts gave a neutral form over 0.1 eV (4% of a typical gap) below the other first starts' in 1.0%, and such a form of another defect in 2.4%. That test covered only neutral states. r²SCAN+rVV10 relaxed the lowest few at each charge in the main cell of 108 sites at Γ, and HSE06, which has no dispersion here, relaxed the lowest few of those, and each charge's shape at the next. r²SCAN+rVV10 also tried HSE06's lowest. rev-vdW-DF2 relaxed only r²SCAN+rVV10's lowest, or failing that HSE06's. Each of these three functionals has its own lattice, which is held. Forces were brought under 0.025 eV/Å. The charges from −2 to +2 were tried. The screened hybrid is a single point on HSE06's structure. It is r²SCAN with a share of exact exchange that follows the sheet's calculated screening, from 13% at short range to 100% at long range. Spin–orbit coupling is only in the values that name it, which are single points with any moment along the normal. Each listed charge's lowest state in the main cell was tested by our DFT code's search for lower electronic states. A charged cell is corrected to a lone defect by our own form of the dielectric-slab correction (after Komsa and others, Phys. Rev. X 4, 031044), with r²SCAN+rVV10's static polarisabilities and the far atoms' potentials.", "lab_check_and_known_error": "This kind missed its lab check for levels, sites and ionisation energies, and passed it for the type of doping. The levels were measured by tunnelling in Mo and W dichalcogenides on substrates, while these sheets are free, and are themselves uncertain by 0.1 to 0.35 eV. With spin–orbit shifts added, HSE06's one-electron levels missed 21 measured depths by 0.30 eV on average (14% of the gap, against a mark of 10%), mostly by being shallower, and ordered 87% of clearly different pairs rightly. Its charge transition levels missed 12 by 0.29 eV (15%), the screened hybrid's by 0.27 (14%), and both ordered only 55% rightly. HSE06 had the measured type of doping in 24 of 26 cases, and the site, shape or spin in 10 of 14, some of them measured on thicker crystals, and two hosts' ionisation energies missed by 3% on average. Before doubtful measurements were set aside those were 25 of 29, 10 of 15 and, for three hosts, 6%. No formation energy was checked against a measurement. In r²SCAN+rVV10, and mostly in Mo and W dichalcogenides, a cell about twice as large moved formation energies and levels by 0.02 eV on average (under 1% of the mean energy or gap), though a shallow carrier's can move by 0.2. In that functional VASP repeated 49 formation energies to 0.02 eV on average (0.7% of their mean size), and 99 levels to under 0.01 eV (0.3% of the gap). In 59 cases from across this kind, a search with three times the starts found an HSE06 state that was over 0.1 eV lower (4% of a typical gap) at 10 of 195 charges, by up to 0.85 eV, though at none in a Mo or W dichalcogenide.", "definitions": "A defect counts as named while its guests stay near their sites and no other atom leaves its own by most of a bond. Other defects of the same atoms, such as swaps, weren't searched in full. Charge transition levels are thermodynamic, between the lowest shapes and spins found at each charge, and include the weakly screened energy of charging a sheet in vacuum. Of the band gaps, only the screened hybrid's and G₀W₀'s have that energy too, so a level just beyond another method's edge (a negative depth) can be inside a free sheet's gap. The screened hybrid's depths can be a few tenths of an eV too large, as its gap is mostly wider than G₀W₀'s and lacks spin–orbit coupling. A substrate or a dielectric would narrow the gap, and make donors and acceptors shallower. A carrier spreads over the cell if its mean weight on the outer half of the atoms is over 60% of that on all. A charge that is only such a carrier isn't counted, and a method that doesn't hold a charge has no value for its levels. A defect that is positive at mid-gap acts as a donor, and one that is negative as an acceptor, while a neutral one may still be a deep trap. There two charges are given where a level lies within 0.1 eV, and a neutral defect's spread carrier counts as given up. The screening length is 2π times the in-plane polarisability. One-electron levels are Kohn–Sham eigenvalues above that method's valence band, aligned by the far atoms with no charge correction. They're among the ten bands on either side of the last filled one, less those that spread over the cell. Without spin or spin–orbit coupling each holds two electrons. HSE06's solid reservoirs have r²SCAN+rVV10's cells, which are scaled to its own minimum unless they hold layers, chains or molecules. In a limit that is rich in one of the host's elements, the monolayer sets the other's, and no further compound is considered. A method in which the monolayer is unstable against its elements has no such limits. Heights count from the bent sheet, and nearest atoms are in Å from the defect's middle, with z along the normal. Moments are Hirshfeld's. A small v is a vacancy.", "notes": ["In r²SCAN+rVV10 neutral NH₃_S is metastable, since the same atoms are lower as another defect, which is described at the end. No barrier between them was calculated, and no other neutral value is of that form.", "In the screened hybrid the charge -2 is stable over less than 0.15 eV, which is within the method's error."], "host_values": {"lattice_constants_Å": {"HSE06": [3.66], "r²SCAN+rVV10": [3.655], "rev-vdW-DF2": [3.683]}, "bonds_in_HSE06_Å": {"Sn–S": [2.56]}, "band_gap_eV": {"HSE06": 2.52, "screened hybrid": 3.58, "r²SCAN+rVV10": 1.95, "rev-vdW-DF2": 1.48, "r²SCAN+rVV10 with spin–orbit coupling": 1.96, "G₀W₀ from r²SCAN, on HSE06's structure": 3.38}, "valence_band_from_the_vacuum_eV": {"HSE06": -7.44, "screened hybrid": -8.03, "r²SCAN+rVV10": -7.11, "rev-vdW-DF2": -6.95, "r²SCAN+rVV10 with spin–orbit coupling": -7.11}, "static_screening_length_in_r²SCAN+rVV10_Å": 46.2, "carriers_trapped_by_the_perfect_sheet": {"about": "In the same cells and methods, the sheet with no defect was searched for a pair of holes or of electrons that traps itself, from joined atoms and broken bonds, and in HSE06 for a single carrier, from a few distortions. A positive depth means that they are lower trapped than in the band, and a negative one that the state is metastable. No barrier to trapping was calculated, and none of this was checked against a measurement.", "states": [{"carriers": "two holes", "structure_in_HSE06": "Of the host's atoms, these have drawn together: S–S from 3.66 to 2.11 Å. Of the host's atoms, these have drawn apart: S–Sn from 2.56 to 3.73 Å and S–Sn from 2.56 to 3.74 Å. The sheet bends by 0.2 Å across the cell.", "transition": "(+2/0)", "above_the_valence_band_eV": {"HSE06": 0.08, "screened hybrid": 0.51, "r²SCAN+rVV10": -0.37}}]}, "formation_energy_eV_per_formula_unit": {"HSE06": -1.36, "r²SCAN+rVV10": -1.38, "rev-vdW-DF2": -1.11}}, "formation_energy_when_neutral_eV": {"caution": "Some of these results are doubtful; see the notes after them.", "from N₂ gas, H₂ gas and α-S": {"HSE06": 0.4, "r²SCAN+rVV10": 0.43, "rev-vdW-DF2": 0.14}, "on the two limits": "They are lower bounds, since a guest's own compounds with the host's elements may form first, which can raise them by several eV.", "Sn-rich, with N from N₂ gas and H from H₂ gas": {"HSE06": -0.28, "r²SCAN+rVV10": -0.26, "rev-vdW-DF2": -0.42}, "S-rich, with N from N₂ gas and H from H₂ gas": {"HSE06": 0.4, "r²SCAN+rVV10": 0.43, "rev-vdW-DF2": 0.14}, "notes_on_the_results": {"caution": ["At the charge 0 the same atoms were 0.2 eV lower as another defect, in r²SCAN+rVV10, which isn't counted."]}}, "charge_with_the_Fermi_level_at_mid_gap": {"HSE06": "+2 or +1", "screened hybrid": "+2 or +1", "r²SCAN+rVV10": "+1", "rev-vdW-DF2": "+1"}, "charges_stable_within_the_gap": {"HSE06": [2, 1, 0], "screened hybrid": [2, 1, 0, -1, -2]}, "charge_transition_levels": [{"transition": "(+2/+1)", "caution": "Some of these results are doubtful; see the notes after them.", "from_the_vacuum_eV": {"HSE06": -6.22, "screened hybrid": -6.33, "r²SCAN+rVV10": -6.31, "rev-vdW-DF2": -6.5, "r²SCAN+rVV10 with spin–orbit coupling": -6.31}, "above_the_valence_band_eV": {"HSE06": 1.23, "screened hybrid": 1.7, "r²SCAN+rVV10": 0.8, "rev-vdW-DF2": 0.45, "r²SCAN+rVV10 with spin–orbit coupling": 0.8}, "below_the_conduction_band_eV": {"HSE06": 1.3, "screened hybrid": 1.88, "r²SCAN+rVV10": 1.15, "rev-vdW-DF2": 1.04, "r²SCAN+rVV10 with spin–orbit coupling": 1.16}, "notes_on_the_results": {"caution": ["In rev-vdW-DF2 a carrier spreads over the cell, unlike in HSE06."]}}, {"transition": "(+1/0)", "caution": "Some of these results are doubtful; see the notes after them.", "from_the_vacuum_eV": {"HSE06": -5.88, "screened hybrid": -5.9, "r²SCAN+rVV10": -5.85, "rev-vdW-DF2": -6.04, "r²SCAN+rVV10 with spin–orbit coupling": -5.85}, "above_the_valence_band_eV": {"HSE06": 1.56, "screened hybrid": 2.13, "r²SCAN+rVV10": 1.26, "rev-vdW-DF2": 0.9, "r²SCAN+rVV10 with spin–orbit coupling": 1.26}, "below_the_conduction_band_eV": {"HSE06": 0.96, "screened hybrid": 1.46, "r²SCAN+rVV10": 0.69, "rev-vdW-DF2": 0.58, "r²SCAN+rVV10 with spin–orbit coupling": 0.69}, "notes_on_the_results": {"caution": ["In rev-vdW-DF2 a carrier spreads over the cell, unlike in HSE06. At the charge 0 the same atoms were 0.2 eV lower as another defect, in r²SCAN+rVV10, which isn't counted."]}}, {"transition": "(0/-1)", "caution": "Some of these results are doubtful; see the notes after them.", "from_the_vacuum_eV": {"HSE06": -4.81, "screened hybrid": -4.89, "r²SCAN+rVV10": -4.93, "r²SCAN+rVV10 with spin–orbit coupling": -4.93}, "above_the_valence_band_eV": {"HSE06": 2.64, "screened hybrid": 3.13, "r²SCAN+rVV10": 2.18, "r²SCAN+rVV10 with spin–orbit coupling": 2.18}, "below_the_conduction_band_eV": {"HSE06": -0.11, "screened hybrid": 0.45, "r²SCAN+rVV10": -0.23, "r²SCAN+rVV10 with spin–orbit coupling": -0.22}, "notes_on_the_results": {"caution": ["At the charge 0 the same atoms were 0.2 eV lower as another defect, in r²SCAN+rVV10, which isn't counted."]}}, {"transition": "(-1/-2)", "from_the_vacuum_eV": {"HSE06": -4.45, "screened hybrid": -4.45, "r²SCAN+rVV10": -4.44, "r²SCAN+rVV10 with spin–orbit coupling": -4.44}, "above_the_valence_band_eV": {"HSE06": 2.99, "screened hybrid": 3.57, "r²SCAN+rVV10": 2.67, "r²SCAN+rVV10 with spin–orbit coupling": 2.67}, "below_the_conduction_band_eV": {"HSE06": -0.47, "screened hybrid": 0.01, "r²SCAN+rVV10": -0.72, "r²SCAN+rVV10 with spin–orbit coupling": -0.72}}], "agreement_of_the_methods": "HSE06, r²SCAN+rVV10 and rev-vdW-DF2 agree on the sign of the formation energy from the elements, and span 0.29 eV, or 67% of the largest. HSE06, screened hybrid, r²SCAN+rVV10 and rev-vdW-DF2 agree on its charge at mid-gap, though a level lies close to there. From the vacuum, the 4 functionals' (+2/+1) levels span 0.28 eV, or 11% of HSE06's gap. From the vacuum, the 4 functionals' (+1/0) levels span 0.19 eV, or 8% of HSE06's gap. From the vacuum, the 3 functionals' (0/-1) levels span 0.12 eV, or 5% of HSE06's gap. From the vacuum, the 3 functionals' (-1/-2) levels span 0.01 eV, or 0% of HSE06's gap.", "states": [{"charge": 2, "method": "HSE06", "net_spin_μB": 0, "structure": "One N lies 0.63 Å outwards and 0.64 Å sideways from a site of S, with 3 H at 1.02 Å and 1 Sn at 2.43 Å. From it, that site's other neighbours are 2 Sn at 3.64 and 3.71 Å. One H lies 0.75 Å outwards and 0.60 Å sideways from a site of S, with 1 N at 1.02 Å. One H lies 1.36 Å outwards and 1.28 Å sideways from a site of S, with 1 N at 1.02 Å. One H lies 0.85 Å outwards and 1.04 Å sideways from a site of S, with 1 N at 1.02 Å. The sheet bends by 0.2 Å across the cell.", "Bader_charges_e": ["N -1.16", "H +0.41", "H +0.44", "H +0.42"], "one_electron_levels_in_the_gap_eV": {"HSE06": [], "r²SCAN+rVV10 with spin–orbit coupling": []}, "charge_correction_eV": 2.51, "nearest_atoms": ["N -0.10 0.07 2.06", "H 0.90 0.23 2.14", "H -0.52 0.60 2.82", "H -0.28 -0.91 2.27", "Sn -1.45 0.92 0.22", "S -1.25 -3.34 1.37", "S -1.35 3.03 1.57", "Sn 0.47 -2.57 -0.37", "Sn 2.53 1.00 -0.38", "S -3.23 -0.22 1.57", "S 2.35 2.88 1.36", "S 4.02 -0.16 1.27", "S -1.32 -1.13 -1.30", "S 0.39 1.83 -1.30", "S 2.22 -3.29 1.27", "S 2.26 -1.22 -1.58", "Sn -3.21 -2.33 0.08"]}, {"charge": 1, "method": "HSE06", "net_spin_μB": 1, "structure": "One N lies 0.62 Å outwards and 0.75 Å sideways from a site of S, with 3 H at 1.02 Å and 1 Sn at 2.43 Å. From it, that site's other neighbours are 2 Sn at 3.41 and 3.79 Å. One H lies 1.33 Å beyond the sheet's outer plane of atoms, leaning from its nearest atom, with 1 N at 1.02 Å. One H lies 0.73 Å outwards and 0.68 Å sideways from a site of S, with 1 N at 1.02 Å. One H lies 0.85 Å outwards and 0.98 Å sideways from a site of S, with 1 N at 1.02 Å. The sheet bends by 0.2 Å across the cell.", "largest_moments_μB": ["Sn 0.30", "S 0.15", "S 0.15", "S 0.14", "S 0.10"], "Bader_charges_e": ["N -1.16", "H +0.43", "H +0.41", "H +0.42"], "one_electron_levels_in_the_gap_eV": {"HSE06": ["1.44: up, filled, 63% on S, 32% on Sn", "2.36: down, empty, 64% on S, 35% on Sn"], "r²SCAN+rVV10 with spin–orbit coupling": ["1.33: filled", "1.81: empty"]}, "charge_correction_eV": 0.67, "nearest_atoms": ["N 0.10 0.05 2.07", "H 0.57 0.59 2.79", "H -0.89 0.28 2.14", "H 0.21 -0.93 2.31", "Sn 1.42 0.77 0.16", "Sn -0.57 -2.52 -0.06", "S 1.30 2.91 1.49", "S 1.31 -3.51 1.54", "S -2.41 2.73 1.29", "Sn -2.62 0.82 -0.45", "S 3.21 -0.29 1.59", "S -4.11 -0.26 1.27", "S -0.46 1.68 -1.35", "S 1.37 -1.26 -1.30", "S -2.50 -3.51 1.43", "S -2.44 -1.36 -1.62", "Sn 3.14 -2.45 0.13"], "next_states_found": [{"higher_by_eV": {"HSE06": 0.2}, "net_spin_μB": 1, "structure": "One N lies 0.61 Å outwards and 0.64 Å sideways from a site of S, with 3 H at 1.02 Å and 1 Sn at 2.44 Å. From it, that site's other neighbours are 2 Sn at 3.62 and 3.67 Å. One H lies 0.74 Å outwards and 0.67 Å sideways from a site of S, with 1 N at 1.02 Å. One H lies 1.34 Å outwards and 1.31 Å sideways from a site of S, with 1 N at 1.02 Å. One H lies 0.80 Å outwards and 0.98 Å sideways from a site of S, with 1 N at 1.02 Å. The sheet bends by 0.2 Å across the cell."}]}, {"charge": 0, "method": "HSE06", "net_spin_μB": 0, "structure": "One N lies 0.67 Å outwards and 0.92 Å sideways from a site of S, with 3 H at 1.02 Å and 1 Sn at 2.42 Å. From it, that site's other neighbours are 2 Sn at 3.27 and 3.91 Å. One H lies 1.36 Å beyond the sheet's outer plane of atoms, leaning from its nearest atom, with 1 N at 1.02 Å. One H lies 0.76 Å outwards and 0.83 Å sideways from a site of S, with 1 N at 1.02 Å. One H lies 0.92 Å outwards and 0.93 Å sideways from a site of S, with 1 N at 1.02 Å. The sheet bends by 0.2 Å across the cell.", "Bader_charges_e": ["N -1.15", "H +0.42", "H +0.41", "H +0.41"], "one_electron_levels_in_the_gap_eV": {"HSE06": ["1.25: filled, 65% on S, 30% on Sn"], "r²SCAN+rVV10 with spin–orbit coupling": ["1.22 (×2): filled"]}, "nearest_atoms": ["N 0.10 0.03 2.17", "H 0.61 0.59 2.86", "H -0.87 0.32 2.21", "H 0.16 -0.94 2.45", "Sn -0.74 -2.52 0.31", "Sn 1.36 0.58 0.18", "S 1.23 2.77 1.46", "S -2.50 2.53 1.28", "S 3.17 -0.43 1.64", "Sn -2.73 0.58 -0.47", "S 1.35 -3.72 1.72", "S -0.56 1.46 -1.34", "S 1.33 -1.44 -1.22", "S -4.24 -0.43 1.29", "S -2.65 -1.57 -1.64", "S -2.81 -3.78 1.58"], "next_states_found": [{"higher_by_eV": {"HSE06": 0.37}, "net_spin_μB": 2, "structure": "One N lies 0.55 Å outwards and 0.81 Å sideways from a site of S, with 3 H at 1.02 Å and 1 Sn at 2.41 Å. From it, that site's other neighbours are 2 Sn at 3.47 and 3.50 Å. One H lies 1.28 Å beyond the sheet's outer plane of atoms, leaning from its nearest atom, with 1 N at 1.02 Å. One H lies 0.68 Å outwards and 0.75 Å sideways from a site of S, with 1 N at 1.02 Å. One H lies 0.72 Å outwards and 0.95 Å sideways from a site of S, with 1 N at 1.02 Å."}]}, {"charge": -1, "method": "HSE06", "net_spin_μB": 1, "structure": "One N lies 0.57 Å outwards and 0.93 Å sideways from a site of S, with 3 H at 1.02 Å and 1 Sn at 2.40 Å. From it, that site's other neighbours are 2 Sn at 3.32 and 3.57 Å. One H lies 1.28 Å beyond the sheet's outer plane of atoms, leaning from its nearest atom, with 1 N at 1.02 Å. One H lies 0.66 Å outwards and 0.94 Å sideways from a site of S, with 1 N at 1.02 Å. One H lies 0.75 Å outwards and 0.84 Å sideways from a site of S, with 1 N at 1.02 Å.", "largest_moments_μB": ["Sn 0.28", "S 0.15", "S 0.12", "S 0.12", "S 0.10"], "Bader_charges_e": ["N -1.16", "H +0.41", "H +0.41", "H +0.41"], "one_electron_levels_in_the_gap_eV": {"HSE06": ["0.16: up, filled, 93% on S, 7% on Sn", "1.21: up, filled, 66% on S, 28% on Sn, 5% on H", "1.73: up, filled, 63% on S, 35% on Sn", "0.13: down, filled, 92% on S, 8% on Sn", "0.17: down, filled, 93% on S, 7% on Sn", "1.33: down, filled, 65% on S, 30% on Sn"], "r²SCAN+rVV10 with spin–orbit coupling": ["0.09: filled", "0.16 (×2): filled", "1.15: filled", "1.26: filled", "1.60: filled"]}, "charge_correction_eV": 0.54, "nearest_atoms": ["N 0.10 0.04 2.04", "H 0.69 0.47 2.76", "H -0.83 0.45 2.11", "H 0.04 -0.96 2.24", "Sn 1.34 0.63 0.07", "Sn -0.83 -2.48 0.10", "S 1.27 2.78 1.47", "Sn -2.59 0.43 -0.27", "S -2.46 2.69 1.46", "S 3.14 -0.41 1.55", "S 1.31 -3.67 1.64", "S -0.49 1.60 -1.38", "S 1.33 -1.40 -1.34", "S -4.41 -0.56 1.40", "Sn -0.66 3.72 0.03", "S -2.79 -3.76 1.53"]}, {"charge": -2, "method": "HSE06", "net_spin_μB": 0, "structure": "One N lies 0.51 Å outwards and 0.96 Å sideways from a site of S, with 3 H at 1.02 Å and 1 Sn at 2.39 Å. From it, that site's other neighbours are 2 Sn at 3.36 and 3.38 Å. One H lies 1.23 Å beyond the sheet's outer plane of atoms, leaning from its nearest atom, with 1 N at 1.02 Å. One H lies 0.62 Å outwards and 0.83 Å sideways from a site of S, with 1 N at 1.02 Å. One H lies 0.64 Å outwards and 0.99 Å sideways from a site of S, with 1 N at 1.02 Å. Of the host's atoms, these have drawn apart: S–Sn from 2.56 to 3.01 Å.", "Bader_charges_e": ["N -1.16", "H +0.41", "H +0.41", "H +0.41"], "one_electron_levels_in_the_gap_eV": {"HSE06": ["0.24 (×2): filled, 92% on S, 7% on Sn", "1.24: filled, 68% on S, 27% on Sn, 5% on H", "1.70: filled, 63% on S, 34% on Sn"], "r²SCAN+rVV10 with spin–orbit coupling": ["0.21 (×4): filled", "1.19 (×2): filled", "1.60 (×2): filled"]}, "charge_correction_eV": 2.25, "nearest_atoms": ["N 0.09 0.06 2.00", "H 0.69 0.46 2.71", "H -0.85 0.43 2.10", "H 0.06 -0.95 2.12", "Sn 1.24 0.75 0.02", "Sn -2.61 0.43 -0.01", "Sn -0.96 -2.41 -0.02", "S 1.22 2.86 1.50", "S 3.06 -0.32 1.49", "S 1.27 -3.59 1.62", "S -2.52 2.96 1.63", "S -0.53 1.79 -1.39", "S 1.25 -1.29 -1.40", "Sn 2.89 -2.49 0.08", "S -2.87 -3.69 1.53", "S -4.67 -0.58 1.53", "Sn -0.74 3.80 0.09"]}], "lowest_neutral_shapes_of_the_search": [{"method": "r²SCAN+rVV10, roughly, in the small cell", "above_the_lowest_eV": 0.0, "net_spin_μB": 0, "structure": "One N lies 0.63 Å outwards and 0.88 Å sideways from a site of S, with 3 H at 1.02 Å and 1 Sn at 2.43 Å. From it, that site's other neighbours are 2 Sn at 3.22 and 3.81 Å. One H lies 1.32 Å beyond the sheet's outer plane of atoms, leaning from its nearest atom, with 1 N at 1.02 Å. One H lies 0.71 Å outwards and 0.78 Å sideways from a site of S, with 1 N at 1.02 Å. One H lies 0.91 Å outwards and 0.95 Å sideways from a site of S, with 1 N at 1.02 Å. The sheet bends by 0.1 Å across the cell."}, {"method": "r²SCAN+rVV10, roughly, in the small cell", "above_the_lowest_eV": 0.04, "net_spin_μB": 0, "structure": "One N lies 0.60 Å outwards and 0.84 Å sideways from a site of S, with 3 H at 1.02 Å and 1 Sn at 2.46 Å. From it, that site's other neighbours are 2 Sn at 3.25 and 3.66 Å. One H lies 0.99 Å beyond the sheet's outer plane of atoms, leaning from its nearest atom, with 1 N at 1.02 Å. One H lies 0.62 Å outwards and 0.22 Å sideways from a site of S, with 1 N at 1.02 Å. One H lies 1.23 Å outwards and 1.29 Å sideways from a site of S, with 1 N at 1.02 Å. The sheet bends by 0.1 Å across the cell."}], "the_same_neutral_atoms_as_another_defect": {"lower_by_eV": {"HSE06": -0.02, "r²SCAN+rVV10": 0.24}, "method": "HSE06", "net_spin_μB": 0, "structure": "One N lies 0.61 Å inwards from a site of S, with 1 H at 1.02 Å and 3 Sn at 2.21 Å. One H lies 2.68 Å beyond the sheet's outer plane of atoms, leaning from its nearest atom, with 1 H at 0.75 Å. One H lies 2.85 Å beyond the sheet's outer plane of atoms, in line with a site of S along the normal, with 1 H at 0.75 Å. One H lies 0.41 Å outwards from a site of S, with 1 N at 1.02 Å. No covalent bond's length joins the H₂ to the sheet."}, "run_times": ["r²SCAN+rVV10 single point in our DFT code (36 atoms): 12 s on 4 vCPUs (AMD EPYC).", "r²SCAN+rVV10 rough relaxations of the search, up to eight in turn, in our DFT code, 16 runs (39 atoms): 69 to 1,408 s each on 4 vCPUs (AMD EPYC 9755).", "relaxations with a learned potential, and not DFT (39 atoms): 14 s on one shared H100.", "r²SCAN+rVV10 single point in our DFT code, 7 runs (108 to 111 atoms): 35 to 174 s each on 16 vCPUs (AMD EPYC, AMD EPYC 9755, Intel Xeon 6975P-C).", "r²SCAN+rVV10 relaxation in our DFT code, 13 runs (111 atoms): 266 to 1,018 s each on 16 vCPUs (AMD EPYC 9755).", "HSE06 single point in our DFT code (108 atoms): 15 s on one H200.", "HSE06 relaxation in our DFT code, 18 runs (111 atoms): 19 to 64 s each on one H100.", "r²SCAN+rVV10 search for a lower electronic state in our DFT code, 6 runs (111 atoms): 199 to 408 s each on 16 vCPUs (AMD EPYC 9755, Intel Xeon 6975P-C).", "HSE06 search for a lower electronic state in our DFT code, 6 runs (111 atoms): 36 to 54 s each on one H100.", "screened hybrid single point in our DFT code (108 atoms): 28 s on one H200.", "screened hybrid single point with a search for a lower electronic state in our DFT code, 5 runs (111 atoms): 48 to 119 s each on one H100.", "rev-vdW-DF2 single point in our DFT code (108 atoms): 37 s on 16 vCPUs (AMD EPYC).", "rev-vdW-DF2 relaxation with a search for a lower electronic state in our DFT code, 5 runs (111 atoms): 263 to 1,067 s each on 16 vCPUs (AMD EPYC 9755).", "r²SCAN+rVV10 spin–orbit single point in our DFT code (108 atoms): 14 s on one H200.", "r²SCAN+rVV10 spin–orbit single point with a search for a lower electronic state in our DFT code, 5 runs (111 atoms): 12 to 35 s each on one H100."]}